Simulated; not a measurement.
{"formula": "Bi3(TeO6)(BO3)", "space_group": "P6_3", "property": "relaxed structure and ground state", "method": {"name": "r²SCAN", "program": "VASP 6.6.1", "in_general": "The crystal is relaxed with density functional theory in VASP, a plane-wave PAW code, using r²SCAN, a meta-GGA functional, with spin. DFT starts from a learned potential's guess (PET-MAD or PET-OMat) where that lies near the starting structure, and from the starting structure too where the guess goes far. A few collinear magnetic orders are tried wherever a moment survives, and the relaxation keeps the starting symmetry unless such an order lowers it. All this is at 0 K, for perfectly ordered crystals, without zero-point energy, spin–orbit coupling, a Hubbard U or long-range dispersion forces. VASP gives the energies, forces and stresses, and our own optimiser moves the atoms and the cell, with the stress corrected for the finite cutoff.", "caveats": ["Spin–orbit coupling, which is left out, may narrow this gap. In our tests on 266 insulators with bismuth, pooled over methods from PBE and r²SCAN to hybrids and G₀W₀, it took 0.45 eV off the gap in the median, and up to 1.7."]}, "values": {"volume_Å3_per_atom": 14.03, "density_g_per_cm3": 7.69, "formation_energy_eV_per_atom": -1.563, "cohesive_energy_eV_per_atom": 4.46, "band_gap_eV": 3.32, "least_direct_gap_eV": 3.42, "magnetic_order": "none"}, "structure": {"cell": {"a": 8.796, "c": 5.865}, "sites": [["Bi", "6c", 0.0497, 0.347, 0], ["B", "2a", 0, 0, 0.1862], ["Te", "2b", "1/3", "2/3", 0.5278], ["O", "6c", 0.0786, 0.1798, 0.6807], ["O", "6c", 0.1254, 0.5838, 0.7164], ["O", "6c", 0.2143, 0.7536, 0.3401]], "relaxed_in": "r²SCAN", "starting_structure": "a measured one from the Crystallography Open Database", "before_relaxation": {"space_group": "P6_3", "cell": {"a": 8.751, "c": 5.898}, "sites": [["Bi", "6c", 0.0479, 0.3462, 0], ["B", "2a", 0, 0, 0.1819], ["Te", "2b", "1/3", "2/3", 0.5256], ["O", "6c", 0.0804, 0.1813, 0.6736], ["O", "6c", 0.126, 0.5853, 0.7111], ["O", "6c", 0.2135, 0.7536, 0.339]]}}, "measured": ["Measured at an unlisted temperature: a = 8.751 Å and c = 5.898 Å (Xia et al., Journal of the American Chemical Society, 2016; COD 4125285). The relaxed volume is 0.5% larger. In the measured cell, the relaxed fractional coordinates put every atom within 0.03 Å of its measured place."], "notes_on_the_results": {"notes": ["Relaxed Bi₃(TeO₆)(BO₃): space group P6_3, 28 atoms in the primitive cell, 14.03 Å³ per atom, 7.69 g/cm³", "Neighbours: Bi has 6 O at 2.24 to 2.50 Å. B has 3 O at 1.37 Å. Te has 6 O (3 at 1.92 and 3 at 1.94 Å) [TeO₆ octahedron, angles 83 to 97°]. O1 has 1 B at 1.37 Å and 2 Bi at 2.31 and 2.47 Å. O2 has 1 Te at 1.94 Å and 2 Bi at 2.30 and 2.48 Å. O3 has 1 Te at 1.92 Å and 2 Bi at 2.24 and 2.50 Å.", "Formation energy: −1.563 eV per atom, from rhombohedral Bi (space group R-3m), α-rhombohedral B (space group R-3m), trigonal Te (space group P3_121) and O₂ molecules.", "Magnetism: no moments survive from a start with parallel spins.", "Band gap (r²SCAN): 3.32 eV, indirect, from a point near k = (0, 0, 0.16) to Γ. At their nearest, the two edges' k-points lie 0.17 Å⁻¹ apart. The least direct gap is 3.42 eV, at a point near k = (0, 0, 0.1). Spin–orbit coupling, which is left out, may narrow this gap. In our tests on 266 insulators with bismuth, pooled over methods from PBE and r²SCAN to hybrids and G₀W₀, it took 0.45 eV off the gap in the median, and up to 1.7. Here k is in the reciprocal axes of the conventional cell."]}, "run_times": {"this_calculation": ["VASP, r²SCAN single point (28 atoms, 3×3×3 k-mesh, spin-polarised, light settings): 7.7 min on 4 vCPUs (Intel Xeon).", "VASP, r²SCAN single point (28 atoms, 80 k-points): 3.7 min on 16 vCPUs (AMD EPYC).", "The learned potential PET-OMat, finite-difference Hessian to precondition DFT's relaxation (28 atoms): 17 s on 4 vCPUs (AMD EPYC).", "VASP, r²SCAN relaxation (28 atoms, 3×3×3 k-mesh, 3 steps): 4.2 min on 16 vCPUs (AMD EPYC).", "VASP, r²SCAN single point with band energies (28 atoms, 36 k-points, bands at 63 k-points): 22 min on 16 vCPUs (Intel Xeon).", "Together these used 8.5 vCPU-hours."]}}